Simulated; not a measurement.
{"formula": "Cu2HgSnSe4", "space_group": "I-42m", "property": "vacancy", "of": {"defect": "Cu vacancy", "charge": 0}, "method": {"name": "r²SCAN supercell, relaxed in a fixed cell", "program": "dft", "known_error": "In 25 pure metals the vacancy's energy was 0.3 eV from the measured one on average and up to 1.1 eV off; no alloy or metallic compound was checked, and of magnetic compounds only two oxides, whose O vacancies were 0.3 and 0.9 eV too high."}, "notes": ["It is in a supercell of 48 atoms that repeats every 10.9 Å.", "In the compound the chemical potential of Cu is at most its element's, and wherever it is lower, the vacancy costs less by as much.", "The values leave out spin–orbit coupling.", "The remaining notes are on the crystal's structure and ground state.", "r²SCAN puts Cu's and Ag's filled d levels too high, so such a compound's gap is typically 0.6 to 1.1 eV too narrow, and can close."], "caution": "Some of these results are doubtful; see the notes after them.", "structure": {"cell": {"a": 5.864, "c": 11.482}, "sites": [["Cu", "4d", 0, 0.5, 0.25], ["Hg", "2a", 0, 0, 0], ["Sn", "2b", 0, 0, 0.5], ["Se", "8i", 0.2425, 0.2425, 0.3582]], "relaxed_in": "r²SCAN", "starting_structure": "a measured one from the Crystallography Open Database"}, "values": {"formation_energy_with_its_atom_put_in_its_element_eV": 0.46, "the_same_with_no_atom_moved_eV": 0.6, "element_as": "fcc Cu (space group Fm-3m)", "change_of_net_moment_muB": 0.0}, "ground_state": {"method": "r²SCAN", "program": "dft", "energy_above_hull_meV_per_atom": 0, "magnetic_order": "none"}, "notes_on_the_results": {"notes": ["Relaxing moves the nearest atoms: 4 Se by 0.07 Å inwards on average.", "The defect shifts the Fermi level of so small a cell, so the energy can lie 0.5 eV above a lone defect's.", "A learned potential (PET-OMat) gave DFT its first guess, and found no other low minimum by pushing the atoms around this vacancy."]}, "run_times": {"this_property": ["The learned potential PET-OMat, relaxations of a supercell with a vacancy (47 atoms, 1 defect position): 36 s on 16 vCPUs (AMD EPYC).", "r²SCAN relaxation in a fixed cell, 2 runs (18 k-points, 5 steps): 1.8 min (47 atoms) and 1.9 min (48 atoms) on 16 vCPUs (AMD EPYC).", "r²SCAN single point, 5 runs: from 59 s (8 atoms, 840 k-points) to 5.1 min (47 atoms, 140 k-points) on 16 vCPUs (AMD EPYC), summing to 11 min.", "r²SCAN single point (8 atoms, 108 k-points): 49 s on 4 vCPUs (AMD EPYC).", "Together these used 4.2 vCPU-hours.", "Its runs, timed or not, include those on the perfect crystal, but not any shared ones behind its element's energy."]}}